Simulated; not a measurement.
{"formula": "BaSr2CaSe4", "space_group": "P2/m", "property": "orbital make-up of the electronic states", "method": {"name": "r²SCAN+rVV10, with Löwdin's projections of the states", "program": "our DFT code", "known_error": "In our tests on 61 crystals, our DFT code and VASP agreed within 0.05 eV on a centre and 1 point on a share nine times in ten, but another choice of orbitals often changes a share by 10 to 60% of itself, and typically moves a centre by 0.1 eV, or by 0.3 for an early metal's d and 0.7 for a metal's p."}, "notes": ["Our DFT code projects the states on free atoms' orbitals, made orthogonal by Löwdin's method, and our own script averages over energy, so counts and shares are approximate.", "A shell's centre is the mean energy of the middle 80% of its filled states, over all its element's atoms, and its marks are the means around their 10% and 90% points. Its count includes its share of the bonds, so a formally empty shell has one too.", "Energies are from the valence-band top, and states are counted down to −17 eV. A shell may have gaps between its marks, so its centre is a mean and needn't be a level. Weight in a distant band can pull a mark far out, and the centre too.", "The shares of the highest filled and the lowest empty state are means over any states that are degenerate with them. Those within 0.3 eV can differ, since a flatter band nearby can outweigh that state.", "The rest of the states lies in shells that aren't named, such as most elements' outer s, or in no orbital, as between the atoms. Most metals' empty p shells aren't projected on, so their neighbours' counts and shares take in part of that weight.", "The empty d shells of Ba, Sr and Ca are projected on for the shares, and not for the counts.", "The d shells of Ba, Sr and Ca are wide enough to take in part of the neighbours' states, so their weight in the filled states can be too high.", "These states are calculated without spin–orbit coupling, which would split Ba 5p and Se 4p.", "The remaining notes are on the crystal's structure and ground state.", "The gap in r²SCAN+rVV10 is typically 20 to 30% too narrow, by our tests."], "values": {"filled_shells": {"Ba 5p": {"electrons_per_atom": 6.0, "centre_eV": -11.74, "lower_mark_eV": -12.4, "upper_mark_eV": -10.5}, "Se 4p": {"electrons_per_atom": 5.5, "centre_eV": -1.19, "lower_mark_eV": -2.1, "upper_mark_eV": -0.5}}, "shares_within_0.3_eV_of_the_valence_band_top_percent": {"Se 4p": 92, "Sr 4d": 3, "Ba 5d": 2, "Ca 3d": 1, "the rest": 2}, "shares_within_0.3_eV_of_the_conduction_band_bottom_percent": {"Sr 4d": 44, "Ba 5d": 31, "Ca 3d": 19, "Se 4p": 2, "the rest": 3}, "shares_of_the_highest_filled_state_percent": {"Se 4p": 98, "the rest": 2}, "shares_of_the_lowest_empty_state_percent": {"Sr 4d": 46, "Ba 5d": 33, "Ca 3d": 18, "the rest": 2}}, "structure": {"cell": {"a": 7.671, "b": 4.43, "c": 7.68, "beta": 109.43}, "sites": [["Ba", "1a", 0, 0, 0], ["Sr", "1e", 0.5, 0.5, 0], ["Sr", "1g", 0.5, 0, 0.5], ["Ca", "1f", 0, 0.5, 0.5], ["Se", "2m", 0.2462, 0, 0.737], ["Se", "2n", 0.2553, 0.5, 0.2639]], "relaxed_in": "r²SCAN+rVV10", "starting_structure": "a calculated one from the Alexandria database"}, "ground_state": {"method": "r²SCAN+rVV10", "program": "our DFT code", "energy_above_hull_meV_per_atom": 40, "magnetic_order": "none"}, "notes_on_the_results": {"notes": ["The highest energy at which Ba 5p holds most of the states is −11.61 eV, with no empty range between that and the next filled states."]}, "run_times": {"this_property": ["Our DFT code, r²SCAN+rVV10 single point with density of states, 2 runs (8 atoms, 96 k-points, 832-point k-mesh for the density of states): 28 to 32 s each on 16 vCPUs (AMD EPYC).", "Of these, the runs added for the analysis of the shells (methods run: r²SCAN+rVV10) used 7.5 vCPU-minutes.", "Of these, the runs added for the analysis of the band edges (methods run: r²SCAN+rVV10) used 8.5 vCPU-minutes.", "A calculation may also rest on runs that weren't added for it."]}}